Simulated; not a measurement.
{"film": "amorphous In–Ga oxide (In:Ga = 1:1)", "defect": "one added H", "method": "Plane-wave PAW DFT in VASP 6.6.1, with the potentials In_d, Ga_d_GW, Zn, O and H, at 450 eV, in a periodic amorphous cell of about 72 metal atoms, made self-consistent at the one k-point (¼, ¼, ¼). Each run begins with a rough one in PBEsol, which in a charged cell gives a BRMIX warning, as it starts from neutral atoms. Every run is a single point at a structure that r²SCAN relaxed in our DFT code, in a cell that a learned potential had quenched. A defect's structure is a minimum from a search about one site. It needn't be the lowest there, nor its charge the stable one. The cell has one defect for about 100 O, and a uniform background cancels any charge. Its O are matched to the perfect film's by the least movement, which also names any vacant site, and a distance from the defect is from the nearest of that site and its H. r²SCAN and LAK are meta-GGAs, and HSE06 is a screened hybrid. A shift is a core electron's binding energy, as XPS sees it, less its element's mean in the perfect cell. An initial-state shift has no hole, and is that of the depth of r²SCAN's 1s level, for the metals too. A shift with the hole comes from the cost in total energy of taking an electron from one atom's O 1s, In 3d, Ga 2p or Zn 2p shell and out of the cell, while the valence electrons relax, without spin, and the atoms and the other core electrons are held. That cost less the 1s level's depth is set against its mean over eight O, or two atoms of that metal, drawn at random from the perfect cell, and the difference is added to the initial-state shift. A defect's cell is aligned with the perfect one on the levels of the half of the atoms that lie furthest from the defect. The atoms described are any hydroxyl's O, the nearest metal to any H on metal and, where electrons are trapped, the nearby metal or pair of metals whose spheres gain most s electrons in r²SCAN. Beside an H, those must also match the metals that hold the electrons in our DFT code. If that leaves no O or no metal, the most changed one is added, which is that within 4 Å whose 1s level the defect moves most, up or down. In, Ga and Zn count as bonded to O within 2.65, 2.35 and 2.5 Å, and to H within 2.45, 2.2 and 2.25, and H to O within 1.3.", "film's_making": "The film is modelled by 8 cubic, periodic and stoichiometric cells of 180 atoms, with no surface and no hydrogen of their own. A learned potential cooled each from a melt, at 10 K/ps from 1,900 to 700 K, at no pressure. r²SCAN relaxed the cells to zero pressure, though a cube keeps a shear stress of about 1 GPa, and aged them: it put a vacancy (neutral, and +2) or a proton at each O, or a hydride beside each metal atom, relaxed, undid that and relaxed again, and kept any form that was over 0.04 eV lower with no O–O or metal–metal bond. A wider search can still find lower ones. A sputtered or ALD film isn't made so, and its structure may differ.", "known_errors": "An initial-state shift can have the wrong sign beside a defect: in our first 450 or so defects, r²SCAN's hole added 0.4 to 1.0 eV at a hydroxyl, and took 0.3 to 1.0 eV from a metal with trapped electrons, 0.2 ± 0.1 from a hydride's metal and 0.1 ± 0.2 from an O beside a vacancy. Beside a charged defect that was alone, with no free carriers, the shifts would be roughly 0.2 eV higher for each positive charge and lower for each negative one, which can be 100% of them, and that isn't added. The few drawn atoms leave the zero of the shifts with a hole unsure by about 0.04 eV, or 8% of a shift of 0.5 eV. In five defects' cells, a cutoff of 600 eV or four k-points moved r²SCAN's shifts by at most 0.01 eV, or 2% of their mean size. Between gases, such shifts were within about 5% of those of PySCF with all electrons, though each metal had only two or three gases. No larger cell was tried, and no second code has repeated a film.", "lab_check": "Against hydroxyls' measured O 1s shifts in eight crystalline hydroxides and oxyhydroxides, r²SCAN's were 14% (0.16 eV) off on average, mostly too small, which passes our bar of 25%. LAK's and HSE06's were 12% off. In amorphous InGaZnO₄, ZnGa₂O₄ and ZnAl₂O₄, seven separations of O 1s from a metal's line, less the same in that metal's own oxide, were 92% (0.23 eV) off in r²SCAN, which misses that bar, though the sources themselves scatter by 0.1 to 0.3 eV. The shifts of metal–metal bonds in GaSe and InSe had the right sign and were 33% too small, but are too few for a test. No shift at a vacancy or a hydride was checked.", "series": "XPS shifts: added H atoms in amorphous In–Ga oxide (In:Ga = 1:1)", "cell": {"name": "cell 8, site 88", "atoms_with_no_defect": "In36 Ga36 O108", "side_Å": 13.16, "film's_density_g/cm³": 6.02}, "charge": "+1", "hydrogen_is": "a hydroxyl", "atoms_within_4_Å_of_the_defect_or_described_below,_by_their_numbers_in_this_cell,_xyz_in_Å": "H 180: 0.00 0.00 0.00; O 146: -0.62 0.72 -0.29; O 137: 0.72 -1.27 0.85; O 148: 1.86 1.32 0.47; Ga 63: -1.88 0.30 -1.63; In 25: -0.90 -0.99 2.29; In 15: 0.33 2.61 -0.47; Ga 69: 2.27 -0.42 1.54; O 157: 1.48 -0.95 -2.18; O 85: -2.40 -1.57 0.75; O 127: -1.47 -1.47 -2.14; O 158: -1.84 0.93 2.30; In 0: 2.69 0.57 -1.44; In 31: 1.73 -2.51 -0.81; O 124: -0.92 1.12 -2.97; O 173: 0.60 0.47 3.27; O 88: 3.26 -1.08 -0.01; O 135: -3.21 1.16 -0.73; In 21: -1.86 -2.99 -0.66; Ga 56: -0.47 2.05 2.93; Ga 50: -3.22 1.19 1.13; In 19: 0.11 -0.54 -3.72; O 113: -0.90 3.44 1.34; O 75: -0.50 -3.07 2.42; O 108: 0.01 -3.74 -1.36; O 161: 2.25 2.59 -2.05", "atoms": [{"line": "O 1s of atom 146", "is": "a hydroxyl's O", "neighbours_(and_how_many_O_each_metal_has)": "Ga at 1.88 Å (4 O), In at 2.12 Å (6 O); H at 0.994 Å", "from_the_defect_Å": 0.99, "in_the_perfect_film": "Ga at 1.84 Å (4 O), In at 2.09 Å (5 O), Ga at 2.19 Å (5 O)", "moved_from_there_Å": 0.66, "initial-state_shift_in_r²SCAN_eV": 0.28, "of_which_the_change_from_the_perfect_film_eV": 0.7, "shift_with_the_hole_eV": {"r²SCAN": 0.92, "LAK": 1.04, "HSE06": 0.91}}, {"line": "Ga 2p of atom 50", "is": "the most changed metal within 4 Å", "neighbours": "O at 1.83, 1.86, 1.86 and 1.89 Å; nearest metal Ga at 3.16 Å", "from_the_defect_Å": 3.61, "in_the_perfect_film": "O at 1.89, 1.89, 1.92, 1.97 and 2.19 Å; nearest metal Ga at 2.88 Å", "moved_from_there_Å": 0.22, "initial-state_shift_in_r²SCAN_eV": 0.18, "of_which_the_change_from_the_perfect_film_eV": 0.14, "shift_with_the_hole_eV": {"r²SCAN": 0.24, "LAK": 0.22, "HSE06": 0.26}}], "other_atoms_within_4_Å": {"columns": "the atom (and its neighbours), its distance from the defect in Å, its initial-state shift in r²SCAN, and the change in that from the perfect film, in eV", "rows": ["O 137 (In2Ga, was In2Ga2) 1.68 -0.36 0.04", "O 148 (In2Ga2) 2.33 0.01 -0.10", "Ga 63 (4 O) 2.50 0.02 0.10", "In 25 (6 O) 2.65 -0.26 -0.08", "In 15 (6 O, was 5 O) 2.67 0.41 0.00", "Ga 69 (5 O) 2.78 -0.10 -0.01", "O 157 (In3) 2.81 -0.31 -0.03", "O 85 (In2Ga) 2.97 0.15 0.02", "O 127 (In2Ga2) 2.99 0.49 -0.08", "O 158 (InGa2) 3.09 0.17 0.43", "In 0 (5 O) 3.10 0.11 0.03", "In 31 (6 O) 3.16 -0.38 0.02", "O 124 (In2Ga) 3.30 -0.22 -0.29", "O 173 (InGa2) 3.36 -0.02 0.01", "O 88 (In3Ga) 3.43 -0.20 0.00", "O 135 (InGa2) 3.49 0.26 0.39", "In 21 (5 O) 3.58 0.25 -0.01", "Ga 56 (5 O) 3.61 0.58 0.01", "In 19 (6 O) 3.76 -0.05 -0.03", "O 113 (In2Ga2) 3.80 0.80 0.01", "O 75 (In2Ga) 3.94 -0.51 0.23", "O 108 (In3Ga) 3.98 -0.03 -0.01", "O 161 (In2Ga2, was InGa2) 4.00 0.29 0.01"]}, "initial-state_shifts_in_r²SCAN_of_the_cell's_107_O_other_than_a_hydroxyl's": {"mean_change_from_the_perfect_film_of_the_14_within_4_Å_eV": 0.04, "greatest_eV": {"here": 0.89, "at_the_same_sites_in_the_perfect_film": 0.91}, "number_over_+0.8_eV": {"here": 2, "at_the_same_sites_in_the_perfect_film": 3}}, "rough_addition_to_the_shifts_beside_the_defect_if_it_were_alone,_with_no_background_or_free_carriers,_as_a_point_charge_in_the_film's_calculated_static_permittivity_eV": 0.2, "mean_seconds_for_one_hole_on_16_vCPUs,_with_the_last_two_starting_from_r²SCAN's_orbitals": {"the start in PBEsol": 293, "r²SCAN": 438, "LAK": 612, "HSE06": 2391}, "run_times": ["r²SCAN ground state, with core levels and field gradients, in VASP, 2 runs (180 to 181 atoms): 628 to 702 s each on 16 vCPUs (AMD EPYC, Intel Xeon).", "single points with a core hole in r²SCAN, then LAK, then HSE06, in VASP, 2 runs (181 atoms): 3,507 to 3,962 s each on 16 vCPUs (AMD EPYC).", "LAK ground state, with core levels and field gradients, in VASP (181 atoms): 817 s on 16 vCPUs (Intel Xeon).", "HSE06 ground state, with core levels and field gradients, in VASP (181 atoms): 2,808 s on 16 vCPUs (Intel Xeon)."]}